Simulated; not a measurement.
{"formula": "ZrAlGe", "space_group": "Cmcm", "property": "electric field gradients and quadrupole couplings", "method": {"name": "r²SCAN", "program": "dft", "known_error": "In our tests on 74 crystals, 83 quadrupole couplings of various elements lay typically 10% from the measured ones, and within 25% four times in five, though small ones can be far off."}, "notes": ["The gradients are for atoms at rest. Vzz is the tensor's principal value of largest size. A coupling is the size of eQVzz/h, for the isotope's tabulated quadrupole moment Q (Stone, IAEA, INDC(NDS)-0833, 2021)."], "caution": "Some of these results are doubtful; see the notes after them.", "values": {"sites": {"Zr": {"Vzz_1e21_V_per_m2": 1.26, "asymmetry": 0.81, "isotope": "91Zr", "quadrupole_coupling_size_MHz": 5.35, "highest_NQR_line_MHz": 1.46}, "Al": {"Vzz_1e21_V_per_m2": -0.17, "asymmetry": 0.09, "Vzz_axis": "along c", "isotope": "27Al", "quadrupole_coupling_size_MHz": 0.599, "highest_NQR_line_MHz": 0.179}, "Ge": {"Vzz_1e21_V_per_m2": 16.0, "asymmetry": 0.37, "isotope": "73Ge", "quadrupole_coupling_size_MHz": 76.0, "highest_NQR_line_MHz": 12.5}}}, "structure": {"cell": {"a": 3.886, "b": 14.631, "c": 3.855}, "sites": [["Zr", "4c", 0, 0.0931, 0.25], ["Al", "4c", 0, 0.7515, 0.25], ["Ge", "4c", 0, 0.4283, 0.25]], "relaxed_in": "r²SCAN", "starting_structure": "a calculated one from the Alexandria database"}, "ground_state": {"method": "r²SCAN", "program": "dft", "energy_above_hull_meV_per_atom": 78, "magnetic_order": "none"}, "notes_on_the_results": {"notes": ["At Al, a coarser mesh of k-points changes the gradient by 11%.", "By Löwdin's projections, Al's p orbital along the axis of Vzz holds 0.71 electrons, and the two across it 0.73 each on average. These counts move charge from anions to cations, so they compare only between sites with like neighbours, and to about 0.03 electron. In our tests an imbalance of under 0.2 electron followed the gradient poorly.", "At Zr and Ge, a coarser mesh of k-points may change the gradient by up to a quarter, or by 0.04 × 10²¹ V/m² where it is small.", "Where the asymmetry is near 1, Vzz's sign and axis say little."]}, "run_times": {"this_property": ["r²SCAN single point with electric field gradients (6 atoms, 3,528 k-points): 13 s on 16 vCPUs (Intel Xeon).", "r²SCAN single point with electric field gradients (6 atoms, 1,728 k-points): 30 s on 4 vCPUs (Intel Xeon).", "r²SCAN single point (6 atoms, 800 k-points): 20 s on 4 vCPUs (Intel Xeon).", "Together these used 6.8 vCPU-minutes."]}}